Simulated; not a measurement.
{"formula": "AgVO3", "space_group": "P2_1/m", "property": "elastic stiffness", "method": {"name": "r²SCAN, from the stresses under strains of about 1% with the atoms relaxed, at 0 K", "program": "dft", "known_error": "In our tests of r²SCAN on semiconductors and insulators without moments, the bulk modulus was typically 6% from the measured one (167 crystals), and the shear modulus 4%, mostly too high (57)."}, "notes": ["The constants are the independent ones, in Voigt's notation, with x along a and y in the plane of a and b.", "The first three moduli are a polycrystal's, as Hill's means of Reuss's and Voigt's bounds, and they give the sound speeds and the Debye temperature. The hydrostatic bulk modulus is a single crystal's, in the limit of zero pressure. The minimum conductivity is Cahill's estimate of what vibrations alone would carry in the same solid fully disordered, at high temperature, and isn't the crystal's.", "An elastically stable crystal can still have unstable vibrations.", "The remaining notes are on the crystal's structure and ground state.", "r²SCAN puts Cu's and Ag's filled d levels too high, so such a compound's gap is typically 0.8 to 1.5 eV too narrow, and can close."], "caution": "Some of these results are doubtful; see the notes after them.", "structure": {"cell": {"a": 5.648, "b": 3.612, "c": 7.625, "beta": 107.59}, "sites": [["Ag", "2e", 0.1247, 0.25, 0.3479], ["V", "2e", 0.4479, 0.25, 0.8265], ["O", "2e", 0.1611, 0.25, 0.6776], ["O", "2e", 0.5315, 0.25, 0.0999], ["O", "2e", 0.6558, 0.25, 0.7124]], "relaxed_in": "r²SCAN", "starting_structure": "a calculated one from the Open Quantum Materials Database"}, "values": {"bulk_modulus_GPa": 63.7, "shear_modulus_GPa": 14.6, "young_modulus_GPa": 40.6, "poisson_ratio": 0.39, "elastically_stable": true, "elastic_constants_GPa": {"C11": 106, "C12": 61.9, "C13": 34.0, "C22": 213, "C23": 53.9, "C33": 61.3, "C44": 6.6, "C55": 4.4, "C66": 13.8, "C15": -6.1, "C25": -3.8, "C35": -1.6, "C46": -2.7}, "density_g_per_cm3": 4.63, "hydrostatic_bulk_modulus_GPa": 51.9, "bulk_modulus_bounds_GPa": [51.9, 75.5], "shear_modulus_bounds_GPa": [8.8, 20.3], "universal_anisotropy_index": 6.9, "bulk_over_shear_modulus": 4.37, "young_moduli_along_x_y_z_GPa": [75.4, 153, 43.8], "linear_compressibilities_along_x_y_z_per_TPa": [6.0, -0.24, 13.5], "longitudinal_sound_speed_km_per_s": 4.23, "transverse_sound_speed_km_per_s": 1.77, "mean_sound_speed_km_per_s": 2.01, "debye_temperature_K": 243, "minimum_lattice_thermal_conductivity_W_per_m_K": 0.72}, "measured": ["Measured on AgVO3 (orthorhombic): density 5200 kg/m³, or 5.2 g/cm³.", "Measured on AgVO3 (orthorhombic): density 5200 kg/m³."], "ground_state": {"method": "r²SCAN", "program": "dft", "energy_above_hull_meV_per_atom": 7, "magnetic_order": "none"}, "notes_on_the_results": {"notes": ["The crystal is so anisotropic that its polycrystal's moduli are only a rough guide.", "The remaining notes are on the crystal's structure and ground state.", "The crystal lies 7 meV per atom above another structure of this formula, one from the Materials Project in space group Cm."]}, "run_times": {"this_property": ["r²SCAN relaxation in a fixed cell for the elastic constants, 9 runs (10 atoms, 120 k-points): from 9 s (6 steps) to 20 s (7 steps) on 16 vCPUs, summing to 2.0 min."]}}